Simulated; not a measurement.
{"subject": "A step of wet etching: the Si–H bond of Si(GeH₃)₂(SiH₃)–H, attacked in water by water, with 3 further water molecules", "context": "The cluster is a free molecule that stands for one site of SiGe, with no lattice to hold it. The etchant is met in rinses and every aqueous bath. Clusters and etchants are crossed systematically, so this needn't be a workable etch, and one step's rate isn't a film's etch rate.", "cluster_smiles": "[SiH3][Si:1]([GeH3])([GeH3])[H:2]", "etchant_smiles": "[OH2:3]", "numbered_atoms": "1 is the centre, 2 leaves it, and 3 or an atom like it attacks. Protons on N, O, S and halogens are free to move, so the names are of the starting forms.", "total_charge": 0, "method": {"search": "A learned potential (OrbMol-v2), with a correction for the solvent that we fitted to DFT, searched at random for the complexes, intermediates and saddles, with protons passing directly or by way of the other molecules. It kept only paths on which the named etchant breaks the named bond, though a water may bind the centre too, and which leave the cluster's other bonds whole. So an attack by another of the molecules, on another bond or on a capping group may be faster. Most of that search ran on a quicker network that we taught to copy the potential, which then refined the lowest. All structures are closed shells, so no path by way of radicals, or of the solid's own electrons and holes, was searched.", "structures_and_vibrations": "B3LYP-D4 in PySCF, in a C-PCM continuum of water with SMD's radii (but at least 2 Å for metals), then converged the lowest candidates, followed each saddle downhill to both its ends by relaxations in short steps, and gave the vibrations, by differences of its forces. Its basis is def2-SVP on H to F, and def2-TZVP on heavier atoms without the main groups' f functions, with diffuse functions on N, chalcogens and halogens. Every structure, vibration and energy here is from DFT or beyond. ", "energies": "Final energies are single points by PySCF, in the def2-TZVPD basis with density fitting, in SMD's continuum of water at 25 °C, with SMD18's radii for Br and I and at least 2 Å for each metal. Elements past Kr have def2's scalar-relativistic core potentials, and there is no other relativity, no spin–orbit coupling and no counterpoise correction. The second continuum is C-PCM, with 1.2 times the van der Waals radii (1.32 Å for H, and at least 2.4 Å for metals) and no surface tensions. The values in a vacuum are on the same structures. There most ions with two or more negative charges don't bind their last electrons, which only the basis holds in. CCSD(T) is a composite estimate of its basis limit in a vacuum, with ωB97M-V's solvation energy added: Hartree–Fock in quadruple zeta, MP2's correlation extrapolated from triple and quadruple zeta (both by PySCF), and Psi4's DLPNO-CCSD(T) less its local MP2 in triple zeta, with its normal cut-offs, but for a tight one on pairs and looser ones on triples. The bases are jun-cc-pV(n+d)Z for H, B to F and Al to Cl, cc-pwCVnZ for the d block, and aug-cc-pwCVnZ less its highest diffuse shell for the heavier p block, with core potentials from Cu on. The d block's outer cores and the heavier p block's d shells are correlated, and other cores are frozen. On 14 small reactions of ours, the local approximation was 0.014 eV (0.6% of their mean size) from canonical CCSD(T) on average, and at most 0.04 eV (3%), and bound every complex a little too weakly.", "charges_and_bond_orders": "Charges, Wiberg's bond orders (both in intrinsic atomic orbitals) and frontier levels are ωB97M-V's in SMD. Atoms are numbered by their lines in that point's own structure, and angles are in degrees.", "free_energies": "A free energy adds to each method's energy the zero-point and thermal terms of a rigid rotor and harmonic oscillator, with Grimme's free-rotor entropy for soft modes, at 1 mol/L. Each state is the lowest arrangement that was found for it, with no symmetry number or entropy of conformers, so values are for one bond. Changes of conformer and of hydrogen bonds, the moves of protons away from an intermediate's centre or within the reactants' and products' complexes, and a metal's uptake of water are all taken to be fast.", "barriers_and_rates": "The barrier is the largest rise in free energy along the path, from the separate reactants, their complex, or any intermediate that is reached before that rise's top. B3LYP-D4, with estimated thermal terms, judges which minima off the path are so reached. But where such a minimum seemed deep enough to raise the barrier, and its way in lay within about 30 kJ/mol of that top, ωB97M-V at 25 °C settles it for all methods. Every method's barrier is along the path that is lowest by ωB97M-V, which needn't be its own lowest. Rates are Eyring's, with no tunnelling or recrossing. The continuum is that of pure water at 25 °C at every temperature, which is a rough stand-in for a hot or concentrated bath, and its own entropy is counted in the energy. Bringing molecules together costs a gas's entropy here, so a barrier from the separate reactants probably grows too fast with temperature, by roughly 15 kJ/mol in 100 K, and these rates give no reliable activation energy."}, "known_errors": "These calculations missed their check against measurements, in every method. On 31 measured rates of molecules in water, ωB97M-V's barriers are 13 kJ/mol (17%) off on average, which is over a hundredfold in rate. It orders 49 of 53 clearly different pairs of molecules' rates rightly, but its differences are about as far off as the measured ones are large. Against 19 etch rates of Si, Ge and their compounds, each taken as one site's barrier, it's 27 kJ/mol (30%) off, and orders only 16 of 21 clear pairs rightly, so it doesn't predict selectivities. Its 22 activation energies are 30 kJ/mol (51%) too low on average. No molecule tested an oxidation, fluoride's attack on Si, or any bond of Si or Ge but Si–O, and nothing tested HfO₂, ZrO₂, a low-k film or any III–V compound but AlN. For Si–Si and Si–H bonds, ωB97M-V's barriers are 4 kJ/mol (5%) off on average against five etch rates of silicon, in baths with no oxidant. In our own tests, three new searches in place of the one, with an earlier and less thorough way of following them up, moved 102 barriers by 4 kJ/mol (6%) on average, 13 of them by over 10, and by at most 26. Converging and vibrating the structures again in a triple-zeta basis on every atom moved 21 smaller cases' barriers by 1.2 kJ/mol (1.4%) on average, and by at most 4. The forces leave out the grid's response. Adding it, on a finer grid, moved 34 structures' free energies by 0.3 kJ/mol on average (0.4% of a typical barrier), and by at most 3.", "separate_reactants": {"about": "The zero of every level is the cluster alone at 1 mol/L, and the etchant together with its waters at 13.8 mol/L, which is pure water's 55.3 shared among such clusters, each in the continuum.", "cluster": {"centre": "Si2", "centre's_charge": 0.09, "centre's_neighbours": [{"atoms": "Si2–H8", "group": "H, which leaves", "length_ang": 1.49, "bond_order": 0.96, "charge": -0.1}, {"atoms": "Si2–Si1", "group": "SiH₃", "length_ang": 2.343, "bond_order": 1.0, "charge": 0.41, "angle_from_the_leaving_atom": 109}, {"atoms": "Si2–Ge3", "group": "GeH₃", "length_ang": 2.392, "bond_order": 0.99, "charge": 0.25, "angle_from_the_leaving_atom": 109}, {"atoms": "Si2–Ge4", "group": "GeH₃", "length_ang": 2.392, "bond_order": 0.99, "charge": 0.25, "angle_from_the_leaving_atom": 109}], "highest_filled_eV": -9.526, "lowest_empty_eV": 1.182}, "etchant_with_its_waters": {"molecules": "4 H₂O", "highest_filled_eV": -11.552}}, "mechanism": "associative: the centre takes a new group, and the bond breaks afterwards", "lowest_path_found": [{"point": "the reactants' complex", "molecules": "Ge₂Si₂H₁₀ + 4 H₂O", "free_energy_at_25_C_kJ_per_mol": {"ωB97M-V": 19.9, "PBE0-D3(BJ)": 19.0, "r²SCAN-D4": 20.4, "LC-ωPBE-D3(BJ)": 18.5, "ωB97M-V in C-PCM": 35.1}, "energy_without_thermal_terms_by_ωB97M-V_kJ_per_mol": -24.9, "centre": "Si2", "centre's_charge": 0.08, "centre's_neighbours": [{"atoms": "Si2–H5", "group": "H, which leaves", "length_ang": 1.487, "bond_order": 0.96, "charge": -0.1}, {"atoms": "Si2–Si1", "group": "SiH₃", "length_ang": 2.343, "bond_order": 1.0, "charge": 0.42, "angle_from_the_leaving_atom": 109}, {"atoms": "Si2–Ge3", "group": "GeH₃", "length_ang": 2.393, "bond_order": 0.99, "charge": 0.24, "angle_from_the_leaving_atom": 109}, {"atoms": "Si2–Ge4", "group": "GeH₃", "length_ang": 2.394, "bond_order": 0.99, "charge": 0.24, "angle_from_the_leaving_atom": 109}]}, {"point": "saddle 1", "what": "Between the two ends of its descents, Si2–O8 forms, H20 moves from O6 to O7 and H24 moves from O8 to O6.", "unstable_mode_per_cm": "399i", "that_mode_mostly_changes": ["O6–H20", "O7–H20"], "free_energy_at_25_C_kJ_per_mol": {"ωB97M-V": 114.8, "PBE0-D3(BJ)": 107.4, "r²SCAN-D4": 100.2, "LC-ωPBE-D3(BJ)": 120.4, "ωB97M-V in C-PCM": 121.2}, "energy_without_thermal_terms_by_ωB97M-V_kJ_per_mol": 71.9, "note": "By ωB97M-V, with the thermal terms, it lies under a neighbouring minimum, and so is no barrier from that side.", "centre": "Si2", "centre's_charge": 0.47, "centre's_neighbours": [{"atoms": "Si2–H5", "group": "H, which leaves", "length_ang": 1.491, "bond_order": 0.9, "charge": -0.15}, {"atoms": "Si2–Si1", "group": "SiH₃", "length_ang": 2.338, "bond_order": 0.97, "charge": 0.35, "angle_from_the_leaving_atom": 120}, {"atoms": "Si2–Ge3", "group": "GeH₃", "length_ang": 2.658, "bond_order": 0.62, "charge": -0.07, "angle_from_the_leaving_atom": 84}, {"atoms": "Si2–Ge4", "group": "GeH₃", "length_ang": 2.394, "bond_order": 0.95, "charge": 0.18, "angle_from_the_leaving_atom": 122}, {"atoms": "Si2–O8", "group": "OH", "length_ang": 1.86, "bond_order": 0.41, "charge": -0.85, "hydrogen_bonds_accepted": 2, "angle_from_the_leaving_atom": 92}], "other_changing_bonds": [{"atoms": "O6–H20", "length_ang": 1.269, "bond_order": 0.37}, {"atoms": "O6–H24", "length_ang": 1.023, "bond_order": 0.67}, {"atoms": "O7–H20", "length_ang": 1.157, "bond_order": 0.47}, {"atoms": "O8–H24", "length_ang": 1.569, "bond_order": 0.18}]}, {"point": "intermediate 1", "what": "an adduct", "molecules": "Ge₂Si₂H₁₁O⁻ + H₃O⁺ + 2 H₂O", "free_energy_at_25_C_kJ_per_mol": {"ωB97M-V": 117.3, "PBE0-D3(BJ)": 111.4, "r²SCAN-D4": 104.4, "LC-ωPBE-D3(BJ)": 125.0, "ωB97M-V in C-PCM": 123.6}, "energy_without_thermal_terms_by_ωB97M-V_kJ_per_mol": 70.7, "centre": "Si2", "centre's_charge": 0.48, "centre's_neighbours": [{"atoms": "Si2–H5", "group": "H, which leaves", "length_ang": 1.491, "bond_order": 0.9, "charge": -0.15}, {"atoms": "Si2–Si1", "group": "SiH₃", "length_ang": 2.337, "bond_order": 0.97, "charge": 0.35, "angle_from_the_leaving_atom": 120}, {"atoms": "Si2–Ge3", "group": "GeH₃", "length_ang": 2.689, "bond_order": 0.59, "charge": -0.09, "angle_from_the_leaving_atom": 83}, {"atoms": "Si2–Ge4", "group": "GeH₃", "length_ang": 2.392, "bond_order": 0.95, "charge": 0.18, "angle_from_the_leaving_atom": 122}, {"atoms": "Si2–O6", "group": "OH", "length_ang": 1.842, "bond_order": 0.42, "charge": -0.86, "hydrogen_bonds_accepted": 2, "angle_from_the_leaving_atom": 93}]}, {"point": "saddle 2", "what": "Between the two ends of its descents, Si2–H5 breaks, H22 moves from O7 to H5 and H25 moves from O9 to O7.", "unstable_mode_per_cm": "817i", "that_mode_mostly_changes": ["H5–H22", "Si2–H5", "O7–H22"], "free_energy_at_25_C_kJ_per_mol": {"ωB97M-V": 142.0, "PBE0-D3(BJ)": 128.5, "r²SCAN-D4": 118.5, "LC-ωPBE-D3(BJ)": 143.8, "ωB97M-V in C-PCM": 150.9}, "energy_without_thermal_terms_by_ωB97M-V_kJ_per_mol": 104.8, "centre": "Si2", "centre's_charge": 0.56, "centre's_neighbours": [{"atoms": "Si2–H5", "group": "H, which leaves", "length_ang": 1.762, "bond_order": 0.41, "charge": -0.3}, {"atoms": "Si2–Si1", "group": "SiH₃", "length_ang": 2.345, "bond_order": 0.94, "charge": 0.36, "angle_from_the_leaving_atom": 84}, {"atoms": "Si2–Ge3", "group": "GeH₃", "length_ang": 2.405, "bond_order": 0.92, "charge": 0.17, "angle_from_the_leaving_atom": 89}, {"atoms": "Si2–Ge4", "group": "GeH₃", "length_ang": 2.485, "bond_order": 0.76, "charge": 0.06, "angle_from_the_leaving_atom": 172}, {"atoms": "Si2–O6", "group": "OH", "length_ang": 1.72, "bond_order": 0.64, "charge": -0.87, "hydrogen_bonds_accepted": 1, "angle_from_the_leaving_atom": 84}], "other_changing_bonds": [{"atoms": "H5–H22", "length_ang": 1.14, "bond_order": 0.27}, {"atoms": "O7–H22", "length_ang": 1.116, "bond_order": 0.53}, {"atoms": "O7–H25", "length_ang": 1.051, "bond_order": 0.61}, {"atoms": "O9–H25", "length_ang": 1.473, "bond_order": 0.22}]}, {"point": "the products' complex", "molecules": "Ge₂Si₂H₁₀O + H₂ + 3 H₂O", "free_energy_at_25_C_kJ_per_mol": {"ωB97M-V": -22.3, "PBE0-D3(BJ)": -17.6, "r²SCAN-D4": -26.4, "LC-ωPBE-D3(BJ)": -20.7, "ωB97M-V in C-PCM": -20.6}, "energy_without_thermal_terms_by_ωB97M-V_kJ_per_mol": -43.9, "centre": "Si2", "centre's_charge": 0.58, "centre's_neighbours": [{"atoms": "Si2–H5", "group": "H₂, which leaves", "length_ang": 4.533, "bond_order": 0, "charge": 0.0}, {"atoms": "Si2–Si1", "group": "SiH₃", "length_ang": 2.346, "bond_order": 0.98, "charge": 0.39}, {"atoms": "Si2–Ge3", "group": "GeH₃", "length_ang": 2.402, "bond_order": 0.94, "charge": 0.18}, {"atoms": "Si2–Ge4", "group": "GeH₃", "length_ang": 2.399, "bond_order": 0.95, "charge": 0.2}, {"atoms": "Si2–O9", "group": "OH", "length_ang": 1.677, "bond_order": 0.75, "charge": -0.89, "hydrogen_bonds_accepted": 1}], "imaginary_modes_counted_as_real_per_cm": ["36i"]}], "barrier": {"at_25_C_kJ_per_mol": {"ωB97M-V": 142.0, "PBE0-D3(BJ)": 128.5, "r²SCAN-D4": 118.5, "LC-ωPBE-D3(BJ)": 143.8, "ωB97M-V in C-PCM": 150.9}, "range_over_the_methods_kJ_per_mol": 32.4, "that_range_as_percent_of_ωB97M-V's_barrier": 23, "by_ωB97M-V_it_runs": "from the separate reactants to saddle 2", "its_parts_by_ωB97M-V_kJ_per_mol": {"energy_in_a_vacuum": 135.7, "the_continuum": -30.9, "zero_point_energy": -9.9, "thermal_enthalpy": -1.6, "minus_T_times_entropy": 48.8}, "the_same_rise_by_the_structures'_B3LYP-D4_kJ_per_mol": 151.3}, "rates": [{"celsius": 25, "barrier_by_ωB97M-V_kJ_per_mol": 142.0, "log10_of_the_rate_per_second_in_pure_water": {"ωB97M-V": -12.1, "PBE0-D3(BJ)": -9.7, "r²SCAN-D4": -8.0, "LC-ωPBE-D3(BJ)": -12.4, "ωB97M-V in C-PCM": -13.6}}, {"celsius": 80, "barrier_by_ωB97M-V_kJ_per_mol": 151.5, "log10_of_the_rate_per_second_in_pure_water": {"ωB97M-V": -9.5, "PBE0-D3(BJ)": -7.6, "r²SCAN-D4": -6.1, "LC-ωPBE-D3(BJ)": -9.8, "ωB97M-V in C-PCM": -10.9}}, {"celsius": 160, "barrier_by_ωB97M-V_kJ_per_mol": 165.4, "log10_of_the_rate_per_second_in_pure_water": {"ωB97M-V": -7.0, "PBE0-D3(BJ)": -5.4, "r²SCAN-D4": -4.2, "LC-ωPBE-D3(BJ)": -7.2, "ωB97M-V in C-PCM": -8.1}}], "net_reaction": {"about": "That bond's reaction with the neutral reagent, between separate molecules in the continuum with no explicit water, each at 1 mol/L but for water, which is pure. Against eight measured equilibria, ωB97M-V's net reactions are 28 kJ/mol (109%) too favourable for the four in which HF replaces a borate's OH, and 6 (47%) off on average for the rest.", "smiles": "O + [SiH3][SiH]([GeH3])[GeH3] >> O[Si]([SiH3])([GeH3])[GeH3] + [H][H]", "free_energy_at_25_C_kJ_per_mol": {"ωB97M-V": -37.6, "PBE0-D3(BJ)": -30.3, "r²SCAN-D4": -42.1, "LC-ωPBE-D3(BJ)": -33.3, "CCSD(T)": -35.7, "ωB97M-V in C-PCM": -45.2}, "energy_without_thermal_terms_by_ωB97M-V_kJ_per_mol": -23.9}, "other_saddles_or_held_points": {"about": "These are the structures' own B3LYP-D4 energies, with no thermal terms, above the reactants' complex. None is on the paths above.", "list": [{"between": ["the products' complex", "an intermediate with the bond broken and a new group on the centre"], "is_a_saddle": true, "energy_kJ_per_mol": 143.3, "changing_bonds_ang": ["H–H 1.25", "O–H 1.09", "O–H 1.38", "O–H 1.08"]}, {"between": ["the reactants' complex", "the products' complex"], "is_a_saddle": true, "energy_kJ_per_mol": 143.7, "changing_bonds_ang": ["Si–H 1.70", "H–H 1.16", "O–H 1.48", "O–H 1.05", "O–H 1.10"]}, {"between": ["intermediate 1", "an intermediate with the bond broken and a new group on the centre"], "is_a_saddle": true, "energy_kJ_per_mol": 160.0, "changing_bonds_ang": ["Si–H 2.48"]}]}, "starts_in_the_search": 8988, "series": ["Si–H, with SiH₃ or GeH₃ on the centre, in which what changes is the number of GeH₃ groups on the centre", "Si(GeH₃)₂(SiH₃)–H with each etchant"], "structures_ang": {"the separate cluster": ["Si -1.937 -0.608 0.933", "Si -0.317 0.484 -0.358", "Ge 1.332 1.467 1.070", "Ge 0.727 -1.076 -1.842", "H -2.601 0.336 1.872", "H -1.293 -1.685 1.732", "H -2.983 -1.226 0.074", "H -0.971 1.559 -1.157", "H 0.694 2.475 2.049", "H 2.033 0.369 1.898", "H 2.407 2.207 0.246", "H 1.813 -0.384 -2.692", "H 1.397 -2.203 -1.029", "H -0.302 -1.716 -2.797"], "the reactants' complex": ["Si 2.831 1.662 1.548", "Si 0.861 0.583 0.882", "Ge 0.661 -1.525 1.997", "Ge -1.035 1.950 1.399", "H 0.902 0.349 -0.586", "O -1.845 0.901 -2.239", "O 0.252 -0.526 -3.305", "O -0.212 -2.595 -1.547", "O -2.359 -1.194 -0.539", "H 4.029 0.835 1.241", "H 2.795 1.903 3.015", "H 2.984 2.975 0.864", "H -0.807 -1.998 2.019", "H 1.151 -1.416 3.457", "H 1.504 -2.605 1.285", "H -2.316 1.098 1.509", "H -0.828 2.678 2.744", "H -1.259 3.016 0.303", "H -1.563 1.684 -1.741", "H -2.074 0.226 -1.551", "H 0.032 -0.746 -4.222", "H -0.486 0.056 -2.993", "H 0.547 -2.677 -0.950", "H 0.045 -1.897 -2.199", "H -2.234 -0.988 0.400", "H -1.579 -1.749 -0.789"], "saddle 1": ["Si -0.482 2.255 1.659", "Si -0.614 -0.021 1.142", "Ge 0.134 -0.447 3.657", "Ge 1.430 -1.065 0.460", "H -1.820 -0.805 1.534", "O 0.205 1.443 -2.336", "O 0.515 -0.451 -3.810", "O -1.215 0.142 -0.610", "O -0.961 -1.936 -2.325", "H -0.899 3.184 0.565", "H -1.312 2.599 2.849", "H 0.928 2.599 1.998", "H 0.474 -1.946 4.007", "H -0.992 -0.159 4.722", "H 1.360 0.281 4.326", "H 2.614 -0.454 1.246", "H 1.783 -0.956 -1.045", "H 1.420 -2.577 0.798", "H 1.043 1.702 -1.919", "H 0.413 0.498 -3.157", "H 0.091 -0.298 -4.672", "H -0.054 -1.141 -3.305", "H -2.136 0.444 -0.666", "H -0.355 0.996 -1.606", "H -0.474 -2.650 -1.886", "H -1.099 -1.239 -1.625"], "intermediate 1": ["Si -2.747 0.730 -0.032", "Si -0.844 -0.225 0.933", "Ge -2.447 -2.309 1.494", "Ge 0.404 -1.724 -0.452", "H -0.673 -0.197 2.414", "O 0.329 1.172 0.673", "O 2.964 0.795 0.785", "O 3.212 1.394 -1.626", "O 0.785 1.926 -1.833", "H -3.186 -0.104 -1.186", "H -3.886 0.781 0.929", "H -2.567 2.120 -0.551", "H -3.370 -3.034 0.439", "H -3.499 -2.022 2.635", "H -1.712 -3.561 2.115", "H -0.554 -2.441 -1.433", "H 1.530 -1.091 -1.309", "H 1.072 -2.836 0.393", "H 1.965 0.892 0.835", "H 0.127 1.946 1.224", "H 3.148 -0.138 0.975", "H 3.425 0.614 -2.168", "H 3.202 1.089 -0.608", "H 2.199 1.653 -1.813", "H 0.528 1.698 -0.890", "H 0.596 2.871 -1.944"], "saddle 2": ["Si 3.147 0.497 -0.678", "Si 0.905 -0.135 -0.405", "Ge 0.307 -0.141 1.925", "Ge 1.141 -2.597 -0.642", "H 0.618 1.603 -0.445", "O -0.232 -0.172 -1.695", "O -1.276 2.741 0.011", "O -2.690 -1.090 -0.896", "O -3.019 1.053 0.707", "H 4.125 -0.589 -0.382", "H 3.484 1.663 0.188", "H 3.385 0.921 -2.089", "H 0.283 1.271 2.563", "H 1.300 -1.001 2.747", "H -1.092 -0.760 2.169", "H -0.172 -3.420 -0.448", "H 2.131 -3.223 0.387", "H 1.681 -3.081 -2.023", "H -1.790 -0.871 -1.239", "H -0.501 0.717 -1.983", "H -1.090 3.314 0.777", "H -0.334 2.186 -0.214", "H -2.572 -1.912 -0.396", "H -2.813 0.754 1.607", "H -1.997 2.037 0.313", "H -2.929 0.236 0.140"], "the products' complex": ["Si 1.991 -1.884 1.190", "Si -0.035 -1.216 0.213", "Ge -1.056 0.511 1.532", "Ge -1.557 -3.065 0.066", "H 2.421 2.271 1.747", "O -0.816 2.959 -1.433", "O -1.693 0.603 -2.520", "O 1.688 1.813 -1.261", "O 0.341 -0.638 -1.316", "H 2.625 -2.982 0.412", "H 1.730 -2.371 2.570", "H 2.947 -0.747 1.260", "H -1.367 -0.011 2.952", "H -0.138 1.745 1.667", "H -2.385 0.978 0.899", "H -0.964 -4.223 -0.766", "H -1.889 -3.604 1.474", "H -2.880 -2.629 -0.602", "H -1.168 3.056 -0.535", "H 0.111 2.637 -1.308", "H -1.496 1.495 -2.135", "H -2.543 0.340 -2.134", "H 2.092 1.910 -0.384", "H 3.133 2.407 1.509", "H 1.336 0.894 -1.277", "H -0.428 -0.247 -1.823"]}, "run_times": ["search by a learned potential (OrbMol-v2) plus a model of solvation (26 atoms): 637 s on 32 vCPUs (AMD EPYC).", "convergence of saddles, with the descents to their ends, by B3LYP-D4 in C-PCM water, in PySCF, 5 runs (26 atoms): 633 to 2,427 s each on 8 vCPUs (AMD EPYC, Intel Xeon).", "relaxation of the lowest candidates by B3LYP-D4 in C-PCM water, in PySCF, 4 runs (15 to 26 atoms): 229 to 447 s each on 8 vCPUs (AMD EPYC, Intel Xeon).", "vibrations by B3LYP-D4 in C-PCM water, in PySCF, 7 runs (14 to 26 atoms): 179 to 1,098 s each on 16 vCPUs (AMD EPYC).", "search by a learned potential (OrbMol-v2) plus a model of solvation, 3 runs (12 to 15 atoms): 23 to 287 s each on 16 vCPUs (AMD EPYC).", "relaxation of the lowest candidates by B3LYP-D4 in C-PCM water, in PySCF, 4 runs (2 to 14 atoms): 12 to 133 s each on 4 vCPUs (AMD EPYC).", "vibrations by B3LYP-D4 in C-PCM water, in PySCF, 3 runs (2 to 12 atoms): 4 to 235 s each on 4 vCPUs (AMD EPYC, Intel Xeon).", "search by a learned potential (OrbMol-v2) plus a model of solvation, 2 runs (2 to 3 atoms): 10 to 13 s each on 4 vCPUs (AMD EPYC).", "def2-TZVPD single points in PySCF, in four functionals in SMD water, and in ωB97M-V also in C-PCM and a vacuum, 10 runs (2 to 26 atoms): 5 to 870 s each on 4 vCPUs (AMD EPYC, Intel Xeon)."]}